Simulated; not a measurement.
{"material": "amorphous Al₄₅Y₂₄Si₁₉Hf₁₂ oxynitride with 19% N", "nominal_atomic_percent": {"Al": 17.92, "Hf": 4.78, "N": 11.43, "O": 48.75, "Si": 7.57, "Y": 9.56}, "how_its_cells_were_made": "The learned potential PET-MAD-S 1.6 cooled 6 melts of about 100 atoms (starting temperature 3700 to 4200 K) at 81 to 92 K/ps, with its pressure corrected to DFT's, to 45% of their starting temperature, and then to 300 K in a few ps. VASP, in r²SCAN+rVV10 without spin, then relaxed each glass's atoms and volume at 0 K. Springs kept the hot anions from pairing. So fast a quench leaves more disorder than a real glass has, and the composition may really crystallise or unmix.", "cell": "Number 6 of 6. One cell's values scatter about the glass's.", "atoms_in_the_cell": {"Al": 18, "Hf": 5, "N": 11, "O": 48, "Si": 7, "Y": 9}, "structure": {"method": "A learned potential's quench, last relaxed in r²SCAN+rVV10 by our DFT code.", "cubic_cell_side_angstrom": 10.867, "positions_angstrom": {"Al": [[9.53, 8.55, 6.6], [2.11, 4.96, 4.42], [5.92, 7.0, 8.92], [6.97, 6.99, 3.66], [7.25, 2.06, 2.74], [4.72, 0.29, 1.93], [3.11, 4.76, 10.39], [3.57, 7.86, 10.27], [7.0, 6.9, 6.37], [5.95, 4.21, 8.66], [5.23, 8.26, 1.36], [2.97, 0.16, 9.97], [9.68, 2.87, 0.99], [2.82, 0.47, 4.79], [3.99, 3.17, 5.08], [9.51, 8.46, 9.72], [9.46, 7.89, 1.82], [7.19, 3.99, 4.8]], "Hf": [[7.88, 1.96, 9.83], [3.46, 5.86, 7.4], [7.65, 5.76, 0.6], [0.84, 2.6, 9.08], [3.78, 9.41, 7.52]], "N": [[3.63, 1.64, 5.9], [9.97, 1.88, 10.3], [5.93, 9.77, 1.95], [7.56, 0.51, 3.68], [0.03, 6.8, 1.8], [9.98, 9.78, 0.02], [5.57, 1.94, 1.97], [1.3, 0.76, 9.81], [0.0, 2.92, 2.42], [9.26, 4.62, 0.61], [3.91, 3.92, 0.9]], "O": [[3.01, 9.35, 9.47], [6.83, 8.06, 7.85], [2.54, 6.43, 10.65], [6.72, 5.61, 9.71], [8.18, 1.82, 1.17], [2.32, 10.11, 6.14], [2.95, 3.56, 3.62], [3.32, 4.74, 5.74], [4.0, 10.79, 3.59], [9.05, 9.28, 2.88], [5.55, 3.55, 4.46], [7.01, 5.71, 4.85], [10.23, 0.53, 4.06], [3.51, 8.49, 1.11], [2.82, 6.15, 3.35], [10.19, 6.93, 9.12], [1.5, 3.86, 10.52], [8.46, 1.43, 7.77], [10.29, 3.48, 7.75], [3.49, 0.66, 0.7], [5.84, 5.77, 7.34], [2.58, 2.69, 8.16], [8.82, 6.95, 6.4], [1.73, 1.23, 3.64], [6.06, 2.96, 10.21], [5.4, 7.7, 10.54], [3.94, 0.53, 8.45], [4.19, 7.53, 8.44], [4.2, 4.87, 9.04], [6.59, 8.09, 4.97], [8.41, 7.77, 0.29], [5.38, 10.03, 6.62], [8.39, 3.58, 5.98], [0.48, 0.55, 1.54], [5.67, 6.94, 2.46], [6.37, 4.46, 1.46], [8.78, 9.78, 5.57], [9.21, 9.26, 8.16], [0.45, 5.18, 4.89], [7.21, 0.12, 9.85], [0.36, 8.11, 6.41], [2.94, 7.74, 6.29], [5.23, 2.86, 7.65], [8.07, 3.51, 3.36], [7.76, 3.64, 8.52], [1.65, 5.58, 8.01], [8.32, 6.64, 2.61], [1.48, 8.84, 4.11]], "Si": [[0.26, 1.32, 2.99], [10.83, 0.37, 10.79], [3.89, 1.94, 7.53], [5.45, 3.19, 0.84], [8.74, 2.99, 7.4], [8.91, 10.46, 4.08], [1.69, 8.62, 5.65]], "Y": [[1.91, 7.78, 2.34], [10.61, 5.75, 7.03], [0.26, 5.83, 10.67], [7.34, 10.27, 7.77], [4.63, 4.99, 2.84], [5.9, 10.06, 4.38], [7.87, 10.37, 1.12], [9.91, 4.96, 3.09], [2.37, 2.46, 1.65]]}}, "density": {"method": "The volume that VASP's r²SCAN+rVV10 gave after the learned potential's quench.", "known_error": "It was 4% from the measured density (root mean square) in 45 oxide glasses and dense films.", "g_per_cm3": 4.27}, "thermal_conductivity": {"method": "Calculated by the harmonic theory of Allen and Feldman, in r²SCAN+rVV10 without spin, by our plane-wave PAW DFT code. That relaxed the cell's atoms again at its volume, to 0.003 eV/Å, and found its force constants by perturbation theory, at 500 eV and Γ. They were interpolated to 4×4×4 wavevectors, with the long-ranged forces of the Born charges. A mode's diffusivity sums its couplings to the others by the heat flux, and we gave that sum's delta function a Gaussian's standard deviation of 1.4 meV, which is four spacings of the lower half of the modes. The modes have Bose–Einstein statistics, and the structure is frozen at every temperature. Anharmonicity, the long free paths of sound waves, any electrons' heat and a film's interfaces are left out.", "known_error": "It usually reads low, and it failed its check on films. For about 55 bulk oxide glasses at room temperature, it gave a median 0.8 of the measured value, and 0.65 to 1.1 for eight in ten. About a quarter of those were measured as diffusivities, which we multiplied by our own heat capacities. For 19 oxide and nitride films the median was 0.8 too, but that range was 0.5 to 1.6, and it predicted the changes between one laboratory's films no better than assuming none. In–Zn and In–Ga–Zn oxides read 0.45 to 0.75, and no oxide of Hf or Zr could be checked. Other temperatures are nearly unchecked, and the cold values can be much lower still, as Si₃N₄'s was at 100 K.", "at_300_k_w_per_m_k": 0.873, "along_x_y_and_z_at_300_k_w_per_m_k": [0.84, 0.829, 0.949], "by_temperature_w_per_m_k": {"100 K": 0.409, "150 K": 0.584, "200 K": 0.712, "250 K": 0.805, "300 K": 0.873, "400 K": 0.96, "500 K": 1.01, "600 K": 1.04}}, "dielectric_response": {"method": "Perturbation theory in r²SCAN+rVV10 by our DFT code, on a shifted 2×2×2 mesh, with the ions' part from the harmonic modes at Γ. One soft mode can dominate that part in a cell.", "known_error": "These weren't themselves checked against measurements. In 356 oxide cells both constants were a median 2% above those of a method in VASP, whose static constant erred by about 25% against measured oxides. That one was 1.6 to 1.8 times too high for five of nine films with much La or Zr, and only 0.4 to 0.6 of the four highest measured constants, those of Nb₂O₅, SrTa₂O₆, LaLuO₃ and a bismuth borate.", "electronic_dielectric_constant": 3.35, "static_dielectric_constant": 10.9, "mean_born_charges_e": {"Al": 2.73, "Hf": 4.3, "N": -2.4, "O": -2.05, "Si": 3.16, "Y": 3.55}}, "run_times": ["r²SCAN+rVV10 relaxation, perturbation theory with a field and Allen–Feldman sums in our DFT code (98 atoms): 523 s on 16 vCPUs (AMD EPYC)."]}